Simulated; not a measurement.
{"formula": "Ca2NiPd4As3", "space_group": "P-4m2", "property": "relaxed structure and formation energy", "method": {"name": "r²SCAN", "program": "dft", "known_error": "On magnetic metals in our tests, it missed measured formation enthalpies by 0.08 eV per atom and volumes by 2% on average. Its competing phases and elements may have used any of our builds. Put on one zero, their energies agreed within 0.13 meV per atom in nine of ten, but about one magnetic run in fifty ended in another state."}, "notes": ["A learned potential took the relaxation's first steps, and DFT finished it. No distortion of lower symmetry was looked for, except any that an order of spins or orbitals brings, so the crystal may be unstable against one.", "The hull is built from a list of measured and predicted phases of these elements, in the same method. Most of those were relaxed by a learned potential and then loosely by DFT, which in a few left the potential's cell as it was.", "In our tests the cohesive energies of 22 transition metals missed by 0.4 eV per atom on average, and a compound carries its elements' errors in proportion.", "The states at the Fermi level are averaged over about 0.1 eV.", "A label such as Pd1 counts that element's sites, in the structure's order.", "Our list of phases has no other structure of this formula, so none was compared.", "r²SCAN can give a metal moments that are too large, or that the real one lacks, and can choose the wrong order."], "caution": "Some of these results are doubtful; see the notes after them.", "values": {"formation_energy_eV_per_atom": -0.679, "energy_above_hull_meV_per_atom": 107, "cohesive_energy_eV_per_atom": 4.06, "band_gap_eV": 0.0, "states_at_fermi_level_per_eV_per_atom": 0.58, "unenhanced_sommerfeld_coefficient_mJ_per_K2_per_mol_of_atoms": 1.37, "density_g_per_cm3": 7.14, "volume_Å3_per_atom": 18.35, "magnetic_order": "antiferromagnetic", "kind_of_order_is_decided_in_this_method": false, "net_moment_μB_per_formula_unit": 0.0, "dimensions_of_bonding": 3, "is_polar": false, "nearest_neighbours_Å": {"Pd–As": 2.42, "Ni–Pd": 2.47, "Ca–As": 3.24}, "neighbours": {"Ca": "6 As (4 at 3.24 and 2 at 3.27 Å), 8 Pd (4 at 3.25 and 4 at 3.35 Å) and 2 Ni at 3.27 Å [CaAs₆ trigonal prism]", "Ni": "4 Pd at 2.47 Å and 4 As at 3.01 Å", "Pd1 and Pd2": "4 As at 2.54 Å and 4 Pd at 3.01 Å [PdAs₄ tetrahedron, angles 107 to 114°]", "Pd3": "3 As (1 at 2.42 and 2 at 2.47 Å) and 2 Ni at 2.47 Å [PdAs₃, flat, with angles of 119 and 121°]", "As1": "4 Pd at 2.47 Å, 4 Ni at 3.01 Å and 4 Ca at 3.27 Å", "As2": "5 Pd (1 at 2.42 and 4 at 2.54 Å) and 4 Ca at 3.24 Å"}, "lowest_mixture_of_other_formulas": [{"formula": "CaPd2As", "space_group": "Pnma", "share_of_atoms": 0.4, "formation_energy_eV_per_atom": -0.866, "structure_is_from": "Alexandria"}, {"formula": "CaPd3As2", "space_group": "C2/m", "share_of_atoms": 0.36, "formation_energy_eV_per_atom": -0.775, "structure_is_from": "Alexandria"}, {"formula": "CaNi5As3", "space_group": "Cmcm", "share_of_atoms": 0.18, "formation_energy_eV_per_atom": -0.536, "structure_is_by_analogy": true}, {"formula": "CaPdAs", "space_group": "P-6m2", "share_of_atoms": 0.06, "formation_energy_eV_per_atom": -1.058, "structure_is_by_analogy": true}], "energy_above_that_mixture_meV_per_atom": 107}, "structure": {"cell": {"a": 4.257, "c": 10.127}, "sites": [["Ca", "2g", 0, 0.5, 0.2452], ["Ni", "1a", 0, 0, 0], ["Pd", "1c", 0.5, 0.5, 0.5], ["Pd", "1d", 0, 0, 0.5], ["Pd", "2g", 0, 0.5, 0.8754], ["As", "1b", 0.5, 0.5, 0], ["As", "2g", 0, 0.5, 0.6368]], "relaxed_in": "r²SCAN", "before_relaxation": {"source": "a calculated one from the Alexandria database", "space_group": "P-4m2", "cell": {"a": 4.261, "c": 10.346}, "sites": [["Ca", "2g", 0, 0.5, 0.243], ["Ni", "1a", 0, 0, 0], ["Pd", "1c", 0.5, 0.5, 0.5], ["Pd", "1d", 0, 0, 0.5], ["Pd", "2g", 0, 0.5, 0.8696], ["As", "1b", 0.5, 0.5, 0], ["As", "2g", 0, 0.5, 0.6353]]}}, "notes_on_the_results": {"notes": ["Through its 6 As, Ca shares faces with 2 Ca, edges with 2 Ca, 2 Ni and 9 Pd, and corners with 8 Ca (Ca–As–Ca 125 to 137°), 4 Ni and 10 Pd. Through its 4 As, Ni shares edges with 4 Ca, 4 Ni and 4 Pd, and corners with 8 Ca, 4 Ni (Ni–As–Ni 180°) and 8 Pd. Through their 4 As, Pd1 and Pd2 each share edges with 4 Ca and 4 Pd, and corners with 8 Ca and 8 Pd (Pd–As–Pd 114 to 123°). Through its 3 As, Pd3 shares edges with 5 Ca and 2 Ni, and corners with 2 Ca, 4 Ni and 10 Pd (Pd–As–Pd 105 to 123°).", "The formation energy is relative to fcc Ca, ferromagnetic fcc Ni, fcc Pd (ferromagnetic in r²SCAN, unlike the real metal; the moments lower that metal by about 10 meV per Pd atom) and black As (not its usual form).", "The magnetic order is undecided, since the lowest states are too close to rank with confidence."]}, "run_times": {"relaxation_and_ground_state": ["The learned potential PET-OMat, first guess at the structure, which DFT may not use (10 atoms): 8 s on 4 vCPUs (AMD EPYC).", "r²SCAN single point, 6 runs (10 atoms): from 14 s (196 k-points, spin-polarised, light settings) to 37 s (256 k-points, spin-polarised, light settings) on 4 vCPUs, summing to 2.2 min.", "r²SCAN single point, 9 runs (spin-polarised): from 13 s (20 atoms, 100 k-points, light settings) to 2.0 min (40 atoms, 64 k-points, light settings) on 16 vCPUs, summing to 6.1 min.", "r²SCAN relaxation (10 atoms, 196 k-points, spin-polarised, 6 steps): 18 s on 16 vCPUs (AMD EPYC).", "r²SCAN single point with band energies (20 atoms, 256 k-points, bands at 77 k-points, spin-polarised): 2.5 min on 16 vCPUs (Intel Xeon).", "Together these used 2.5 vCPU-hours."]}}